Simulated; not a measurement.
{"formula": "CaYSe2F", "space_group": "P4/nmm", "property": "electric field gradients and quadrupole couplings", "method": {"name": "r²SCAN", "program": "dft", "known_error": "In our tests on 74 crystals, 83 quadrupole couplings of various elements lay typically 10% from the measured ones, and within 25% four times in five, though small ones can be far off."}, "notes": ["The gradients are for atoms at rest. Vzz is the tensor's principal value of largest size. A coupling is the size of eQVzz/h, for the isotope's tabulated quadrupole moment Q (Stone, IAEA, INDC(NDS)-0833, 2021). A site's number counts its element's sites in the structure's order."], "caution": "The crystal's structure or ground state is in some doubt; see the notes after the results.", "structure": {"origin_choice": 2, "cell": {"a": 4.003, "c": 14.216}, "sites": [["Ca", "2c", 0.25, 0.25, 0.0887], ["Y", "2c", 0.25, 0.25, 0.6292], ["Se", "2c", 0.25, 0.25, 0.4093], ["Se", "2c", 0.25, 0.25, 0.8124], ["F", "2a", 0.75, 0.25, 0]], "relaxed_in": "r²SCAN", "starting_structure": "a calculated one from the Alexandria database"}, "values": {"sites": {"Ca": {"Vzz_1e21_V_per_m2": 1.62, "asymmetry": 0.0, "Vzz_axis": "along c", "isotope": "43Ca", "quadrupole_coupling_size_MHz": 1.6, "highest_NQR_line_MHz": 0.343}, "Y": {"Vzz_1e21_V_per_m2": -5.93, "asymmetry": 0.0}, "Se1": {"Vzz_1e21_V_per_m2": -6.22, "asymmetry": 0.0}, "Se2": {"Vzz_1e21_V_per_m2": -5.27, "asymmetry": 0.0}, "F": {"Vzz_1e21_V_per_m2": -0.32, "asymmetry": 0.0}}}, "ground_state": {"method": "r²SCAN", "program": "dft", "energy_above_hull_meV_per_atom": 108, "magnetic_order": "none"}, "notes_on_the_results": {"notes": ["The remaining notes are on the crystal's structure and ground state.", "In r²SCAN, a gap as narrow as this crystal's is often half the real one, or less."]}, "run_times": {"this_property": ["r²SCAN single point with electric field gradients (10 atoms, 243 k-points): 13 s on 4 vCPUs (AMD EPYC)."]}}